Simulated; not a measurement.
{"formula": "LaNi3P2", "space_group": "C2/m", "property": "magnetic ground state among collinear orders", "method": {"name": "r²SCAN", "program": "dft", "known_error": "On metals of V to Ni other than oxides and halides in our tests, it told rightly whether a magnet has a net moment or is an antiferromagnet in 82 of 96, made strong magnets' net moments 14% too large on average, and gave moments to 13 of 22 that have no magnetic order. Its competing phases and elements may have used any of our builds. Put on one zero, their energies agreed within 0.13 meV per atom in nine of ten, but about one magnetic run in fifty ended in another state."}, "notes": ["The moments are spins alone, and a site's is that within a sphere whose radius is about 0.4 of its atom's shortest bond.", "A label such as Ni1 counts that element's sites, in the structure's order.", "Moments that are too large can reverse the polarisation's sign, as they do in iron.", "In our tests r²SCAN made most magnetic metals' net moments too large, a few by over half. A weak moment can be several times too large, and even a large one may not be real."], "caution": "Some of these results are doubtful; see the notes after them.", "structure": {"cell": {"a": 14.468, "b": 3.787, "c": 7.094, "beta": 113.87}, "sites": [["La", "4i", 0.1498, 0, 0.0653], ["Ni", "4i", 0.0448, 0, 0.3803], ["Ni", "4i", 0.3143, 0, 0.5567], ["Ni", "4i", 0.4051, 0, 0.3341], ["P", "4i", 0.1873, 0, 0.6628], ["P", "4i", 0.4763, 0, 0.7865]], "relaxed_in": "r²SCAN", "starting_structure": "a calculated one from the Alexandria database"}, "values": {"magnetic_order": "ferromagnetic", "kind_of_order_is_decided_in_this_method": false, "net_moment_μB_per_formula_unit": 0.23, "magnetisation_T": 0.03, "site_moments_μB": {"Ni1": 0.06, "Ni2": 0.11, "Ni3": 0.04}, "spin_polarisation_at_fermi_level_percent": -5, "list_of_orders": [{"order": "parallel spins", "energy_meV_per_magnetic_atom": 0}, {"order": "no moments", "energy_meV_per_magnetic_atom": 0.3}]}, "ground_state": {"method": "r²SCAN", "program": "dft", "energy_above_hull_meV_per_atom": 67}, "notes_on_the_results": {"notes": ["By their coarse meshes of k-points, the list's energies can be several meV off.", "The polarisation is averaged over about 0.1 eV, and is negative since it favours the minority spin.", "The magnetic order is undecided, since the lowest states are too close to rank with confidence. The values are for one of them. DFT often gives a metal weak moments that the real one lacks, so this one's may not be real.", "This is the lowest state found from eight collinear starts. The list's distances and energies, per magnetic atom, are from rougher runs with fewer k-points, on the structure relaxed from parallel spins. With the full k-points, and relaxed only where that promised a gain, the best other state lies 0.5 meV per magnetic atom higher. The atoms that count as magnetic here are 2/3 of the Ni."]}}